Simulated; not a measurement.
{"formula": "Ba4Sb2O", "space_group": "I4mm", "property": "spin–orbit splittings at the band edges", "method": {"name": "r²SCAN with spin–orbit coupling", "program": "dft", "known_error": "In our tests on 11 semiconductors with no atom heavier than tellurium, r²SCAN's split-off energies were typically 5% under the measured ones (in Carrier and Wei, arXiv:cond-mat/0403409), while its gaps are usually too narrow, and its spin splittings have had only one test against measurement (Sakano et al., arXiv:1205.3005)."}, "notes": ["The bands, and so the gap, were made self-consistent with spin–orbit coupling, with no atom moved.", "Coordinates of k are in the reciprocal axes of the conventional cell.", "The remaining notes are on the crystal's structure and ground state.", "Without spin–orbit coupling, a narrow gap in r²SCAN+rVV10 of a compound of Sb, Te, Hg or Tl can be too wide as well as too narrow.", "With spin–orbit coupling a gap in r²SCAN+rVV10 is usually too narrow, so it needn't be nearer the real one than the gap without."], "structure": {"cell": {"a": 5.221, "c": 18.496}, "sites": [["Ba", "2a", 0, 0, 0], ["Ba", "2a", 0, 0, 0.3454], ["Ba", "4b", 0, 0.5, 0.1652], ["Sb", "2a", 0, 0, 0.5298], ["Sb", "2a", 0, 0, 0.8033], ["O", "2a", 0, 0, 0.1463]], "relaxed_in": "r²SCAN+rVV10", "starting_structure": "a guess, made by putting other elements into another crystal's structure, and relaxing or resizing it with learned potentials"}, "values": {"r²SCAN_gap_without_the_coupling_eV": 0.95, "r²SCAN_gap_with_the_coupling_eV": 0.76, "valence_top_at": "zone-boundary point k = (0, 0, 1)", "conduction_bottom_at": "zone-boundary point k = (0, 0, 1)", "valence_spin_splitting_meV": 0, "valence_spin_splitting_coefficient_α_eV_Å": "under 0.05", "conduction_spin_splitting_meV": 0, "conduction_spin_splitting_coefficient_α_eV_Å": "under 0.05"}, "ground_state": {"method": "r²SCAN+rVV10", "program": "dft", "energy_above_hull_meV_per_atom": 0, "magnetic_order": "none"}, "notes_on_the_results": {"notes": ["Without the coupling, neither edge is a threefold level that lies clear of the other bands, so no split-off energy is given.", "Spins at the valence edge: the band's two branches lie within 1 meV of each other. Near the zone-boundary point k = (0, 0, 1) they have no splitting that is linear in k, or one with a coefficient under 0.05 eV Å. The fit gives about 0.008, which is too small to be resolved here.", "Spins at the conduction edge: the band's two branches lie within 1 meV of each other. Near the zone-boundary point k = (0, 0, 1) they have no splitting that is linear in k, or one with a coefficient under 0.05 eV Å. The fit gives about 0.006, which is too small to be resolved here."]}, "run_times": {"this_property": ["r²SCAN single point, 2 runs (7 atoms): 8 s (36 k-points) and 12 s (147 k-points) on 4 vCPUs (AMD EPYC).", "r²SCAN single point with band energies, 3 runs (7 atoms, 36 k-points): from 8 s (bands at 11 k-points) to 10 s (bands at 50 k-points) on 4 vCPUs (AMD EPYC), summing to 26 s.", "r²SCAN+SOC single point with band energies (7 atoms, 36 k-points, with a search for the band edges over many further k-points): 27 s on 16 vCPUs (AMD EPYC).", "Together these used 10 vCPU-minutes."]}}